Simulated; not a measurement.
{"formula": "Y4Bi2S9", "space_group": "P-3c1", "property": "band gap", "method": {"name": "HSE06, without phonons or spin–orbit coupling, but for the values that name the coupling", "program": "dft", "known_error": "In our tests on 56 compounds of Tl, Pb or Bi, HSE06 without spin–orbit coupling missed the measured gap by 0.5 eV on average, and was usually too wide."}, "notes": ["The change that spin–orbit coupling makes to the gap is from HSE06 made self-consistent with it.", "In our tests on 16 gaps under 4 eV, HSE06 with the coupling was 0.2 eV narrower than measured on average, and it can be 1 eV narrower in an ionic crystal."], "values": {"band_gap_eV": 2.86, "gap_type": "indirect", "valence_top_at": "Γ", "conduction_bottom_at": "K", "least_direct_gap_eV": 3.07, "least_direct_gap_at": "Γ", "band_gap_with_spin_orbit_eV": 2.14, "gap_type_with_spin_orbit": "direct, or nearly so", "least_direct_gap_with_spin_orbit_eV": 2.14}, "structure": {"cell": {"a": 6.946, "c": 18.484}, "sites": [["Y", "4d", "1/3", "2/3", 0.017], ["Y", "4d", "1/3", "2/3", 0.3157], ["Bi", "4c", 0, 0, 0.1479], ["S", "6f", 0.3064, 0, 0.25], ["S", "12g", 0.0303, 0.3755, 0.9162]], "relaxed_in": "r²SCAN+rVV10", "starting_structure": "a calculated one from the Alexandria database"}, "ground_state": {"method": "r²SCAN+rVV10", "program": "dft", "energy_above_hull_meV_per_atom": 40, "band_gap_eV": 2.42, "band_gap_with_spin_orbit_eV": 1.79, "magnetic_order": "none"}, "run_times": {"this_property": ["HSE06 single point with band energies (30 atoms, 36 k-points, bands at 4 k-points): 64 s on 32 vCPUs (AMD EPYC).", "HSE06 single point (30 atoms, 9 k-points): 22 s on 16 vCPUs (AMD EPYC).", "HSE06+SOC single point (30 atoms, 9 k-points): 71 s on 32 vCPUs (AMD EPYC).", "Together these used 78 vCPU-minutes."]}}